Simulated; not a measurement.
{"formula": "CsKCuCl4", "space_group": "P2_1/m", "property": "electric field gradients and quadrupole couplings", "method": {"name": "r²SCAN+U+rVV10 (U = 3 eV on Cu)", "program": "dft", "known_error": "In our tests on 74 crystals, none a known magnet or with a U, 83 quadrupole couplings lay typically 10% from the measured ones, but small ones can be far off, and in four salts with nearly degenerate d orbitals Fe's Mössbauer splittings were mostly 1.6 to 3 times too large."}, "notes": ["The gradients are for atoms at rest. Vzz is the tensor's principal value of largest size. A coupling is the size of eQVzz/h, for the isotope's tabulated quadrupole moment Q (Stone, IAEA, INDC(NDS)-0833, 2021). A site's number counts its element's sites in the structure's order.", "The gradients are those of the magnetic state, whose order, uneven filling of the orbitals or slight distortion can give a site a gradient or an asymmetry that the structure's symmetry forbids. Where it makes a site's atoms differ, the largest is given. An NQR line leaves out the hyperfine field of that order, which would split it.", "The remaining notes are on the crystal's structure and ground state.", "In our tests on five chlorides and bromides, the gap in r²SCAN with a U was up to 1.5 eV too narrow.", "r²SCAN+U+rVV10 can choose the wrong magnetic order, or give one to a crystal that really has none."], "caution": "The crystal's structure or ground state is in some doubt; see the notes after the results.", "structure": {"cell": {"a": 6.035, "b": 7.29, "c": 9.31, "beta": 100.45}, "sites": [["Cs", "2e", 0.2438, 0.25, 0.4082], ["K", "2e", 0.6715, 0.25, 0.9615], ["Cu", "2e", 0.1264, 0.25, 0.7906], ["Cl", "2e", 0.1926, 0.25, 0.0363], ["Cl", "2e", 0.7979, 0.25, 0.6362], ["Cl", "4f", 0.2798, 0.5177, 0.7463]], "relaxed_in": "r²SCAN+U+rVV10 (U = 3 eV on Cu)", "starting_structure": "a calculated one from the Alexandria database"}, "values": {"sites": {"Cs": {"Vzz_1e21_V_per_m2": -0.74, "asymmetry": 0.5, "isotope": "133Cs", "quadrupole_coupling_size_MHz": 0.062, "highest_NQR_line_MHz": 0.013}, "K": {"Vzz_1e21_V_per_m2": 1.41, "asymmetry": 0.15, "isotope": "39K", "quadrupole_coupling_size_MHz": 2.06, "highest_NQR_line_MHz": 1.03}, "Cu": {"Vzz_1e21_V_per_m2": -18.1, "asymmetry": 0.14, "Vzz_axis": "at 61° to its shortest bond (to Cl)", "isotope": "63Cu", "quadrupole_coupling_size_MHz": 96.2, "highest_NQR_line_MHz": 48.3}, "Cl1": {"Vzz_1e21_V_per_m2": 11.2, "asymmetry": 0.2, "isotope": "35Cl", "quadrupole_coupling_size_MHz": 22.1, "highest_NQR_line_MHz": 11.2}, "Cl2": {"Vzz_1e21_V_per_m2": 11.9, "asymmetry": 0.26, "isotope": "35Cl", "quadrupole_coupling_size_MHz": 23.5, "highest_NQR_line_MHz": 11.9}, "Cl3": {"Vzz_1e21_V_per_m2": 11.3, "asymmetry": 0.18, "isotope": "35Cl", "quadrupole_coupling_size_MHz": 22.3, "highest_NQR_line_MHz": 11.2}}}, "ground_state": {"method": "r²SCAN+U+rVV10", "program": "dft", "energy_above_hull_meV_per_atom": 34, "magnetic_order": "antiferromagnetic"}, "notes_on_the_results": {"notes": ["By Löwdin's projections, Cu's d orbitals hold 9.39 electrons, and dxy + dx²−y² − (dxz + dyz)/2 − dz² is −0.56, with z along the axis of Vzz. These counts move charge from anions to cations, so they compare only between sites with like neighbours, and to about 0.03 electron. A positive imbalance makes Vzz more positive, but uneven p orbitals, which aren't counted, often outweigh it.", "The remaining notes are on the crystal's structure and ground state.", "The electrons with a U may settle in several states, and this is the lowest that a search found in this cell."]}, "run_times": {"this_property": ["r²SCAN+U+rVV10 single point with electric field gradients (28 atoms, 48 k-points, spin-polarised): 96 s on 16 vCPUs (Intel Xeon).", "r²SCAN+U+rVV10 single point (28 atoms, 48 k-points, spin-polarised): 2.0 min on 16 vCPUs (Intel Xeon).", "Together these used 58 vCPU-minutes."]}}